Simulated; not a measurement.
{"formula": "NbO2", "space_group": "I4_1/a", "property": "relaxed structure and ground state", "method": {"name": "BLYP", "program": "dft", "in_general": "The crystal is relaxed with density functional theory in a plane-wave PAW code, using BLYP, a GGA functional, with spin. DFT starts from a learned potential's guess (PET-MAD or PET-OMat) where that lies near the starting structure, and from the starting structure too where the guess goes far. A few collinear magnetic orders are tried wherever a moment survives, and the relaxation keeps the starting symmetry unless such an order lowers it. All this is at 0 K, for perfectly ordered crystals, without zero-point energy, spin–orbit coupling, a Hubbard U or long-range dispersion forces."}, "structure": {"origin_choice": 2, "cell": {"a": 13.92, "c": 6.104}, "sites": [["Nb", "16f", 0.1144, 0.1246, 0.4746], ["Nb", "16f", 0.125, 0.3842, 0.2203], ["O", "16f", 0.0134, 0.3743, -0.0111], ["O", "16f", 0.0251, 0.3757, 0.5033], ["O", "16f", 0.125, 0.0229, 0.7486], ["O", "16f", 0.1251, 0.0139, 0.2582]], "relaxed_in": "BLYP", "starting_structure": "a measured one from the Crystallography Open Database", "before_relaxation": {"space_group": "I4_1/a", "origin_choice": 2, "cell": {"a": 13.7, "c": 5.987}, "sites": [["Nb", "16f", 0.118, 0.125, 0.483], ["Nb", "16f", 0.125, 0.383, 0.234], ["O", "16f", 0.014, 0.37, 0.001], ["O", "16f", 0.029, 0.375, 0.501], ["O", "16f", 0.124, 0.03, 0.743], ["O", "16f", 0.132, 0.016, 0.253]]}}, "values": {"volume_Å3_per_atom": 12.32, "density_g_per_cm3": 5.61, "formation_energy_eV_per_atom": -2.697, "band_gap_eV": 0.44, "least_direct_gap_eV": 0.58, "magnetic_order": "none"}, "measured": ["Measured at an unlisted temperature: a = 13.700 Å and c = 5.987 Å (Arkiv foer Kemi 19, 435, 1962; COD 1538349). The relaxed volume is 5.2% larger. In the measured cell, the relaxed fractional coordinates put every atom within 0.11 Å of its measured place."], "notes_on_the_results": {"notes": ["Relaxed NbO₂: space group I4_1/a, 48 atoms in the primitive cell, 12.32 Å³ per atom, 5.61 g/cm³", "Neighbours: Nb1 has 6 O at 1.95 to 2.20 Å and 1 Nb at 2.73 Å [NbO₆ octahedron, uneven bonds, angles 80 to 99°]. Nb2 has 6 O at 1.94 to 2.23 Å and 1 Nb at 2.73 Å [NbO₆ octahedron, uneven bonds, angles 78 to 98°]. O1 has 3 Nb (1 at 2.04, 1 at 2.07 and 1 at 2.10 Å). O2 has 3 Nb (1 at 1.95, 1 at 2.18 and 1 at 2.22 Å). O3 has 3 Nb (1 at 1.94, 1 at 2.20 and 1 at 2.23 Å). O4 has 3 Nb (1 at 2.04 and 2 at 2.09 Å).", "Formation energy: −2.697 eV per atom, from bcc Nb (space group Im-3m) and O₂ molecules.", "Magnetism: no moments. No lower state came from starting with parallel or opposed spins.", "Band gap (BLYP): 0.44 eV, indirect, from a point near k = (0, 0, 0.51) to Γ. The least direct gap is 0.58 eV, at a point near k = (0, 0, 0.17). Here k is in the reciprocal axes of the conventional cell."]}, "run_times": {"this_calculation": ["The learned potential PET-MAD, first guess at the structure, which DFT may not use (48 atoms): 16 s on 4 vCPUs (Intel Xeon).", "BLYP single point, 2 runs (48 atoms, 24 k-points): 9 s (light settings) and 48 s (spin-polarised) on 4 vCPUs (AMD EPYC).", "BLYP single point, 3 runs (48 atoms): from 11 s (96 k-points) to 25 s (81 k-points) on 16 vCPUs, summing to 59 s.", "BLYP relaxation (48 atoms, 45 k-points, 11 steps): 70 s on 16 vCPUs (AMD EPYC).", "BLYP single point with band energies, 2 runs (48 atoms, 45 k-points): 14 s (bands at 23 k-points) and 23 s (bands at 35 k-points) on 16 vCPUs (AMD EPYC).", "Together these used 49 vCPU-minutes."]}}